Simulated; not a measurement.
{"formula": "Cs2FeCr(CN)6", "space_group": "Fm-3m", "property": "magnetic ground state among collinear orders", "method": {"name": "r²SCAN", "program": "dft", "known_error": "On insulators without a U in our tests, it told rightly whether a magnet has a net moment or is an antiferromagnet in 124 of 135, missed measured ordered moments by 0.4 μB on average, and gave an order to 9 of 22 that really have none. Its competing phases and elements may have used any of our builds. Put on one zero, their energies agreed within 0.13 meV per atom in nine of ten, but about one magnetic run in fifty ended in another state."}, "notes": ["The moments are spins alone, and a site's is that within a sphere whose radius is about 0.4 of its atom's shortest bond."], "caution": "Some of these results are doubtful; see the notes after them.", "values": {"magnetic_order": "ferromagnetic", "kind_of_order_is_decided_in_this_method": false, "net_moment_μB_per_formula_unit": 2.0, "magnetisation_T": 0.09, "site_moments_μB": {"Fe": 0.06, "Cr": 1.59}, "list_of_orders_from_another_structure_or_filling": [{"order": "spins opposed in half of the Cr–Cr pairs at 7.16 Å", "energy_meV_per_magnetic_atom": -134}, {"order": "spins opposed in 2/3 of the Cr–Cr pairs at 7.16 Å", "energy_meV_per_magnetic_atom": -118}, {"order": "parallel spins", "energy_meV_per_magnetic_atom": 0}, {"order": "no moments", "energy_meV_per_magnetic_atom": 1170}]}, "structure": {"cell": {"a": 10.133}, "sites": [["Cs", "8c", 0.25, 0.25, 0.25], ["Fe", "4a", 0, 0, 0], ["Cr", "4b", 0.5, 0.5, 0.5], ["C", "24e", 0.1861, 0, 0], ["N", "24e", 0.3017, 0, 0]], "relaxed_in": "r²SCAN", "starting_structure": "a calculated one from the Open Quantum Materials Database"}, "ground_state": {"method": "r²SCAN", "program": "dft", "energy_above_hull_meV_per_atom": 43}, "notes_on_the_results": {"notes": ["Opposed spins lay about as low or lower in the rougher runs, and that order may not have been relaxed in the structure by which parallel spins then gained, so the kind of order isn't decided.", "By their coarse meshes of k-points, the list's energies can be several meV off.", "This is the lowest state found from 12 collinear starts. The list's distances and energies, per Cr, are from rougher runs with fewer k-points, on the structure to which parallel spins first relaxed. With the two compared states relaxed and with the full k-points, the best other state lies 4.8 meV per Cr higher. In the list, the states at 0 and +1170 are metals.", "Parallel spins gain 145 meV per Cr on leaving the crystal's symmetry, under which the electrons share a degenerate level's orbitals equally. That comes from filling some of those orbitals rather than others, together with the distortion, and mostly from the filling if the atoms hardly move.", "A distortion to a lower symmetry strains the crystal by up to 1.0% and shifts atoms by up to 0.04 Å, which is averaged out in the structure that is given.", "The list is from before parallel spins gained 145 meV per Cr, so its differences hold much of that gain, and aren't couplings of the spins.", "Without a U, the gap in r²SCAN of a compound with moments on an open d shell can be several times too narrow."]}}